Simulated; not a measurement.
{"formula": "ZnNiSnF6", "space_group": "P312", "property": "electronic permittivity and Born charges", "method": {"name": "HSE06 perturbation theory, with the ions held, on the structure from r²SCAN+U (U = 2.4 eV on Ni), in its magnetic order and averaged over that order's domains", "program": "dft", "known_error": "In our tests of HSE06 on 15 magnetic insulators, beside four in which it gave no value or didn't finish, the electronic permittivity was typically 6% from the measured one, and no crystal's mean error was much over 10%, except in two compounds of Eu, whose values were 20 and 51% too high."}, "notes": ["The indices and the reflectance, at normal incidence, hold well below the gap and above the vibrations, and the polarisability is by Clausius and Mossotti's relation. A single permittivity is a mean over directions, and the single index and the reflectance follow from the mean electronic permittivity. The principal indices are listed lowest first, and the birefringence is their spread.", "Tensors have x along a and y in the plane of a and b, and a Born tensor is that of the atom at its site's listed position, with a row for each direction of the field.", "The structure's stability wasn't tested in HSE06.", "The values leave out spin–orbit coupling.", "The remaining notes are on the crystal's structure and ground state.", "In our tests on five chlorides and bromides, the gap in r²SCAN with a U was up to 1.5 eV too narrow. We have tested no fluoride, whose gap may be several eV too narrow.", "r²SCAN+U can choose the wrong magnetic order, or give one to a crystal that really has none."], "structure": {"cell": {"a": 5.299, "c": 5.13}, "sites": [["Zn", "1a", 0, 0, 0], ["Ni", "1c", "1/3", "2/3", 0], ["Sn", "1f", "2/3", "1/3", 0.5], ["F", "6l", 0.0306, 0.3365, 0.7852]], "relaxed_in": "r²SCAN+U (U = 2.4 eV on Ni)", "starting_structure": "a calculated one from the Alexandria database"}, "values": {"electronic_permittivity": 2.73, "refractive_index": 1.65, "principal_refractive_indices": [1.648, 1.648, 1.66], "birefringence": 0.012, "reflectance_below_the_gap": 0.06, "electronic_polarisability_Å3_per_formula_unit": 10.9, "electronic_permittivity_tensor": [[2.72, 0, 0], [0, 2.72, 0], [0, 0, 2.75]], "born_charges_e": [{"site": "Zn", "mean": 2.39, "tensor": [[2.46, 0, 0], [0, 2.46, 0], [0, 0, 2.26]]}, {"site": "Ni", "mean": 2.19, "tensor": [[2.23, 0, 0], [0, 2.23, 0], [0, 0, 2.1]]}, {"site": "Sn", "mean": 3.25, "tensor": [[3.08, 0, 0], [0, 3.08, 0], [0, 0, 3.59]]}, {"site": "F", "mean": -1.3, "tensor": [[-1.51, -0.02, -0.8], [-0.04, -1.08, -0.04], [-0.77, -0.03, -1.32]]}]}, "ground_state": {"method": "r²SCAN+U", "program": "dft", "energy_above_hull_meV_per_atom": 50, "magnetic_order": "antiferromagnetic"}, "run_times": {"this_property": ["HSE06 single point (18 atoms, 12 k-points, spin-polarised): 19 s on 16 vCPUs (AMD EPYC).", "HSE06 DFPT permittivity and Born charges with their ground state (18 atoms, 12 k-points, further k-points of its own for the field's response, spin-polarised): 3.8 min on 16 vCPUs (AMD EPYC).", "Together these used 66 vCPU-minutes."]}}